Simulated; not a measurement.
{"formula": "Sr2MnSbO6", "space_group": "I4/m", "property": "magnetic ordering temperature, exchange couplings and magnons", "method": {"name": "r²SCAN+U (U = 1.7 eV on Mn) fit to collinear orders' energies, with a classical Monte Carlo", "program": "The DFT code and UppASD 6.0.2", "known_error": "On oxides and fluorides with a U it was mostly too low, and came within a quarter of the measured ordering temperature for 7 of 9 in our first test but only 1 of 11 in a second, where it gave 0.1 to 2 times the measured one, and it was far too high for a ferromagnetic iodide."}, "notes": ["The couplings are from the energies of collinear orders, with the relaxed crystal held. 14 runs were made, in cells of up to 40 atoms. The k-meshes have 36 to 90 points.", "The magnons are from linear spin-wave theory without anisotropy.", "The Curie–Weiss temperature is much rougher than an ordering temperature, and can have the wrong sign where couplings compete.", "A coupling's neighbours are the number of such pairs that an atom of its first site has, on average.", "With the same couplings, quantum spins S would have mean-field and Curie–Weiss temperatures (S + 1)/S times as large as these classical ones.", "With a U the couplings and magnons may still be too strong. Classical spins order too low, which can hide that in the temperature.", "The values leave out spin–orbit coupling.", "The remaining notes are on the crystal's structure and ground state.", "In our tests on oxides, the gap in r²SCAN with a U missed measured ones by 0.5 eV on average, and was about as often too wide as too narrow.", "r²SCAN+U can choose the wrong magnetic order, or give one to a crystal that really has none."], "caution": "Some of these results are doubtful; see the notes after them.", "structure": {"cell": {"a": 5.459, "c": 8.385}, "sites": [["Sr", "4d", 0, 0.5, 0.25], ["Mn", "2a", 0, 0, 0], ["Sb", "2b", 0, 0, 0.5], ["O", "4e", 0, 0, 0.2665], ["O", "8h", 0.1999, 0.2915, 0]], "relaxed_in": "r²SCAN+U (U = 1.7 eV on Mn)", "starting_structure": "a calculated one from the Open Quantum Materials Database"}, "values": {"curie_temperature_K": 53, "mean_field_temperature_K": 66, "curie_weiss_temperature_K": 66, "model_keeps_the_order": true, "magnon_bandwidth_meV": 11, "spin_wave_stiffness_meV_Å2": 45, "exchange_stiffness_pJ_per_m": 0.57, "mean_spins_with_what_they_induce_μB": {"Mn": 4.0}, "chief_couplings": [{"pair": "Mn–Mn", "distance_Å": 5.46, "neighbours": 4, "J_meV": 1.45}, {"pair": "Mn–Mn", "distance_Å": 5.7, "neighbours": 8, "J_meV": 1.4}]}, "ground_state": {"method": "r²SCAN+U", "program": "dft", "energy_above_hull_meV_per_atom": 0, "magnetic_order": "ferromagnetic"}, "notes_on_the_results": {"notes": ["They are fitted to E = −Σ J e·e over pairs of unit vectors, so a positive J favours parallel spins. There are 4 couplings, out to 8.4 Å, which take in those of longer bonds. Of the couplings, 2 are too small to tell from none, and taken as none. The fit misses the energies by 0.38 meV per spin, where those energies span 12 meV per spin. So large a misfit could hide weak couplings that matter, so the results are rough.", "All of one atom's couplings add up to: Mn +17.0 meV.", "In the model this order is stable against every small turn, so no spiral, canting or other order lies lower.", "The remaining notes are on the crystal's structure and ground state.", "The crystal's relaxation began in space group P-1 with 10 atoms in the primitive cell, and ended within 0.03 Å of the higher symmetry of space group I4/m.", "The gap depends on the magnetic order: on the k-points of the final runs in r²SCAN+U, an order with opposed spins at +8.2 meV per Mn has a gap about 0.6 eV wider than the given order's."]}, "run_times": {"this_property": ["r²SCAN+U single point, 12 runs (spin-polarised): from 11 s (20 atoms, 72 k-points) to 28 s (40 atoms, 48 k-points) on 16 vCPUs (AMD EPYC), summing to 3.8 min.", "r²SCAN+U single point, 2 runs (20 atoms, 72 k-points, spin-polarised): 21 to 24 s each on 4 vCPUs (AMD EPYC).", "UppASD, classical Heisenberg Monte Carlo temperature scan with the model's ground state and spin waves (1 spin and 6 couplings per cell, supercells of some thousands of spins): 15 s on 16 vCPUs (Intel Xeon).", "Together these used 67 vCPU-minutes."]}}